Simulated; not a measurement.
{"formula": "Nb2Mn21B6", "space_group": "Fm-3m", "property": "orbital make-up of the electronic states", "method": {"name": "r²SCAN, with Löwdin's projections of the states", "program": "our DFT code", "known_error": "In our tests on 61 crystals, our DFT code and VASP agreed within 0.05 eV on a centre and 1 point on a share nine times in ten, but another choice of orbitals often changes a share by 10 to 60% of itself, and typically moves a centre by 0.1 eV, or by 0.3 for an early metal's d and 0.7 for a metal's p."}, "notes": ["Our DFT code projects the states on free atoms' orbitals, made orthogonal by Löwdin's method, and our own script averages over energy, so counts and shares are approximate.", "A shell's centre is the mean energy of the middle 80% of its filled states, over all its element's atoms, and its marks are the means around their 10% and 90% points. Its count includes its share of the bonds, so a formally empty shell has one too.", "Energies are from the Fermi level, and states are counted down to −12 eV, or −17 for Nb 4d and B 2p. A shell may have gaps between its marks, so its centre is a mean and needn't be a level. Weight in a distant band can pull a mark far out, and the centre too.", "Densities of states are of both spins, and are converged to about 5%, except beside narrow peaks and in dips. Those at the Fermi level are averaged over about 0.1 eV, so beside a steep edge they take in its tail.", "The rest of the states lies in shells that aren't named, such as most elements' outer s, or in no orbital, as between the atoms. Most metals' empty p shells aren't projected on, so their neighbours' counts and shares take in part of that weight.", "The remaining notes are on the crystal's structure and ground state.", "r²SCAN can give a metal moments that are too large, or that the real one lacks, and can choose the wrong order.", "r²SCAN's large moments on Mn made several metals' volumes over 5% too large in our tests."], "caution": "The crystal's structure or ground state is in some doubt; see the notes after the results.", "structure": {"cell": {"a": 10.949}, "sites": [["Nb", "8c", 0.25, 0.25, 0.25], ["Mn", "4a", 0, 0, 0], ["Mn", "32f", 0.3842, 0.3842, 0.3842], ["Mn", "48h", 0, 0.1718, 0.1718], ["B", "24e", 0.2799, 0, 0]], "relaxed_in": "r²SCAN", "starting_structure": "a calculated one from the Alexandria database"}, "values": {"filled_shells": {"Nb 4d": {"electrons_per_atom": 4.4, "centre_eV": -2.23, "lower_mark_eV": -4.5, "upper_mark_eV": -0.6}, "Mn 3d": {"electrons_per_atom": 5.7, "centre_eV": -2.57, "lower_mark_eV": -4.6, "upper_mark_eV": -0.7}, "B 2p": {"electrons_per_atom": 2.9, "centre_eV": -3.81, "lower_mark_eV": -5.9, "upper_mark_eV": -1.4}}, "states_at_the_fermi_level_per_eV_per_atom": 0.61, "mean_states_per_eV_per_atom_in_ranges_from_the_fermi_level": {"−1.5 to 0 eV": 0.92, "−0.3 to 0 eV": 0.74, "0 to 0.3 eV": 0.52, "0 to 1.5 eV": 0.79}, "shares_at_the_fermi_level_percent": {"Mn 3d": 78, "Nb 4d": 6, "B 2p": 4, "the rest": 12}, "states_at_the_fermi_level_per_eV_per_atom_of_its_element": {"Nb 4d": 0.51, "Mn 3d": 0.66, "B 2p": 0.11}}, "ground_state": {"method": "r²SCAN", "program": "our DFT code", "energy_above_hull_meV_per_atom": 91, "magnetic_order": "ferrimagnetic", "kind_of_order_is_decided_in_this_method": false}, "notes_on_the_results": {"notes": ["Within 1.5 eV of the Fermi level the density of states, per eV and atom and averaged over about 0.1 eV, is highest (1.13) at −1.05 eV. Within 1.5 eV of the Fermi level it is lowest (0.47) at +0.25 eV.", "The remaining notes are on the crystal's structure and ground state.", "The magnetic order is undecided, since the lowest states are too close to rank with confidence.", "A non-collinear magnetic order, of which none was calculated, is likely to be lower.", "In its magnetic order, a distortion strains the crystal by up to 0.7% and shifts atoms by up to 0.08 Å, which is averaged out in the structure that is given."]}, "run_times": {"this_property": ["Our DFT code, r²SCAN single point with density of states (29 atoms, 7×7×7 k-mesh, 12×12×12 k-mesh for the density of states, spin-polarised): 21 min on 16 vCPUs (Intel Xeon)."]}}